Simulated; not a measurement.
{"formula": "RbTl2TaSe4", "space_group": "I-42m", "property": "band gap", "method": {"name": "HSE06, without phonons or spin–orbit coupling, but for the values that name the coupling", "program": "dft", "known_error": "In our tests on 56 compounds of Tl, Pb or Bi, HSE06 without spin–orbit coupling missed the measured gap by 0.5 eV on average, and was usually too wide."}, "notes": ["HSE06's band edges were sought on its k-mesh, at points where the ground state's bands lie at or near their edges, and where its own levels pointed to a narrower gap. So a place that symmetry doesn't fix is usually taken from those bands, and is only rough.", "The change that spin–orbit coupling makes to the gap is from HSE06 made self-consistent with it.", "In our tests on 16 gaps under 4 eV, HSE06 with the coupling was 0.2 eV narrower than measured on average, and it can be 1 eV narrower in an ionic crystal.", "Coordinates of k are in the reciprocal axes of the conventional cell."], "values": {"band_gap_eV": 2.9, "gap_type": "indirect", "valence_top_at": "zone-boundary point k = (0.5, 0.5, 0)", "conduction_bottom_at": "near k = (0, 0, 0.75)", "least_direct_gap_eV": 2.99, "least_direct_gap_at": "zone-boundary point k = (0.5, 0.5, 0)", "band_gap_with_spin_orbit_eV": 2.6, "least_direct_gap_with_spin_orbit_eV": 2.76}, "structure": {"cell": {"a": 7.869, "c": 8.208}, "sites": [["Rb", "2a", 0, 0, 0], ["Tl", "4c", 0, 0.5, 0], ["Ta", "2b", 0, 0, 0.5], ["Se", "8i", 0.1799, 0.1799, 0.3381]], "relaxed_in": "r²SCAN+rVV10", "starting_structure": "a calculated one from the Open Quantum Materials Database"}, "ground_state": {"method": "r²SCAN+rVV10", "program": "dft", "energy_above_hull_meV_per_atom": 6, "band_gap_eV": 2.47, "band_gap_with_spin_orbit_eV": 2.24, "magnetic_order": "none"}, "run_times": {"this_property": ["HSE06 single point with band energies, 2 runs (8 atoms): 18 s (16 k-points, bands at 3 k-points) and 36 s (32 k-points, bands at 1 k-point) on 16 vCPUs.", "HSE06+SOC single point with band energies (8 atoms, 16 k-points, bands at 3 k-points): 3.0 min on 16 vCPUs (Intel Xeon).", "Together these used 62 vCPU-minutes."]}}